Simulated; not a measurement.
{"what": "Modifying a surface, as before an etch: added H, on bare Cu(111)", "coverage": "12 H atoms in the cell, which is 18.2 per nm², or 1 for each (1×1) cell of the unreconstructed face", "series": "The coverage changes, through 1, 3, 4, 6, 9, 12 and 18 in the cell.", "method": "Plane-wave PAW DFT in our DFT code, with a smooth cutoff centred on 570 eV, a shifted 4×4 mesh, a dipole correction, and Gaussian smearing of 0.2 eV, extrapolated to zero. Slabs and gases were relaxed in r²SCAN+rVV10. RPBE and rev-vdW-DF2 are single points on the r²SCAN+rVV10 structures and lattice, and of those only rev-vdW-DF2 has dispersion. The cell keeps the untreated lattice, so a modified layer can be strained. Energies have no zero-point, thermal or spin–orbit terms, and none is a barrier. Each slab's energy had a search for lower electronic states, spin-polarised ones included. Each gas is the lowest of a few shapes, in each functional's own lowest spin, which needn't be the measured ground state.", "starting_surface": "Cu₆₀, over 65.9 Å². The slab was cut from the bulk crystal, with 5 atomic layers. The lowest 2 are held at the bulk's places.", "search": "Basin hopping with short anneals, on the learned potentials PET-MAD-XS and PET-MAD-S (1.6), which have no spin, tried 25,239 structures, with the added atoms on the surface, in its bonds and beneath it. The lowest structures with other added elements were also tried here, first on a learned potential. The surface's own atoms could move, but none was added or lost. A structure didn't count if a molecule had come off (but for a hydride that hydrogen bonds hold), if two like added atoms had bonded, if one lay among the held atoms, or if it stood over 6 Å above the starting top. DFT calculated 16 of them and relaxed 3, with PET-MAD-S choosing the optimiser's steps. DFT ranked them without spin, apart from the few that had a search for lower states. The lowest in this cell needn't be the real surface's form, nor one that it can reach.", "known_errors": "This kind's check against measurements passed for structures, and missed for energies and levels. In r²SCAN+rVV10, 25 bond lengths of adatoms on metals, Si and Ge were off by a mean 1.3% (0.03 Å), and the commonest site was right in all 30 layers, though for I on Ni(100) the lowest structure was a rebuilt one, and not the measured overlayer. It overbound H, O, Cl and I on metals by a mean 12% of the bond to the free atom (0.41 eV in 14 cases, against a mark of 8%), and by 28% in the four with a halogen. On those 14, rev-vdW-DF2 erred by 12% and RPBE by 5%. They take the lowest calculated coverage, which can be below the measured one. In r²SCAN+rVV10, eight changes of a work function, ionisation energy or electron affinity were off by a mean 38% (0.51 eV, against a mark of 25%), and 11 of 12 measured signs were right. The largest error was 87% (2.6 eV), for O on diamond, where the search found a rebuilt layer that the real surface needn't have. Against nine measured enthalpies of reactions among main-group gases, the bare electronic energies were off by a mean 2% (0.16 eV) in r²SCAN+rVV10, 8% in RPBE, 5% in rev-vdW-DF2 and 2% in HSE06. Against four of tungsten's fluorides, which also lack spin–orbit coupling, r²SCAN+rVV10 overbound by a mean 7% (0.9 eV). Removal energies haven't been checked against measurements, and aren't etch rates. They can jump by several eV between coverages, with how well the hole heals. Of about 1,600 whose remaining atoms another calculation also reached, a fifth were over 10% lower with the rest in its lowest known form. RPBE's removal energies can be far below the others'. In one test each on Si, TiN and HfO₂, relaxing the slabs in RPBE at its own volume raised them by 1, 5 and 19% (up to 0.65 eV), which closed under a fifth of that difference. A second search, twice as hard and from another seed, ended over 0.05 eV a cell above or below the first in 3 of 78 plain overlayers, and in 33 of 76 rebuilt layers. Those 33 differed by a median 3% of the mean reaction energy (0.04 eV), and four by over 10%. On the same structures and one k-point, VASP differed from our DFT code by a mean 0.7% in both 173 reaction energies (0.01 eV) and 100 removal energies (0.03 eV).", "lowest_structure_in_r²SCAN+rVV10": "The added atoms lie on the surface, and break none of its back bonds.", "reaction_energies_eV (negative is downhill)": [{"reaction": "1/2 H₂(g) → H(surface)", "mean_from_the_starting_surface": {"r²SCAN+rVV10": -0.24, "RPBE": 0.06, "rev-vdW-DF2": -0.09}, "methods_on_its_sign": "they disagree, though the two with dispersion agree", "mean_from_9_to_12_in_the_cell": {"r²SCAN+rVV10": 0.02, "RPBE": 0.34, "rev-vdW-DF2": 0.16}}, {"reaction": "H(g) → H(surface)", "mean_from_the_starting_surface": {"r²SCAN+rVV10": -2.58, "RPBE": -2.23, "rev-vdW-DF2": -2.52}, "methods_on_its_sign": "they agree"}], "taking_off_an_atom": {"about": "The energy to take one atom of the surface into the gas, alone or with ligands from within 5 Å. PET-MAD-S ranked up to 12 unlike atoms that have enough within that reach, mostly with only their own and the nearest others, and DFT relaxed what the easiest of those left behind. That had no further search, so each value is an upper bound on its reaction's energy in this cell. A lone atom was taken from a modified site. Bonds and moves are net changes, since a like atom can drop into the hole. Only these products were tried.", "from_this_surface": [{"leaves_as": "Cu(g)", "its_unpaired_electrons_in_r²SCAN+rVV10": 1, "energy_eV": {"r²SCAN+rVV10": 5.31, "RPBE": 3.87, "rev-vdW-DF2": 4.54}, "methods_on_the_sign": "they agree", "bonds_cut": {"Cu–Cu": 9, "Cu–H": 3}, "atoms_tried": 1, "largest_move_of_the_rest_Å": 0.36}, {"leaves_as": "CuH(g)", "its_unpaired_electrons_in_r²SCAN+rVV10": 0, "energy_eV": {"r²SCAN+rVV10": 4.54, "RPBE": 2.93, "rev-vdW-DF2": 3.7}, "methods_on_the_sign": "they agree", "bonds_cut": {"Cu–Cu": 9, "Cu–H": 4}, "its_ligands": "It had 1 of its 1 ligand already.", "atoms_tried": 1, "largest_move_of_the_rest_Å": 0.41}], "from_the_starting_surface": [{"leaves_as": "Cu(g)", "its_unpaired_electrons_in_r²SCAN+rVV10": 1, "energy_eV": {"r²SCAN+rVV10": 5.08, "RPBE": 3.77, "rev-vdW-DF2": 4.41}, "methods_on_the_sign": "they agree", "bonds_cut": {"Cu–Cu": 9}, "atoms_tried": 1, "largest_move_of_the_rest_Å": 0.04}]}, "the_modified_layer": {"about": "All in r²SCAN+rVV10, as means over each group. For the surface's own atoms, two numbers are the values before and after the modification. Bonds are judged by distance. A back bond joins two of the starting surface's atoms, other than H and terminal groups, and counts as broken once it's 25% longer or another atom has gone into it. ICOHP (more negative for a stronger covalent bond, and not a bond energy) and the bond order ICOBI come from our DFT code's own, still provisional projection, and compare only between bonds of the same elements. Bader's charges are left out where their basins are in doubt. Löwdin's depend on the projection, and show only trends.", "added_atoms": [{"atoms": "12 H, bonded to 3 Cu, in an fcc hollow", "height_over_those_Å": 0.85, "Bader_charge_e": -0.27, "Löwdin_charge_e": -0.37, "H–Cu": {"length_Å": 1.684, "ICOHP_eV": -1.29, "ICOBI": 0.16}}], "lowest_and_highest_added_atom_over_the_starting_top_Å": [0.93, 0.93], "mean_distance_to_the_nearest_like_added_atom_Å": {"H": 2.52}, "the_surface's_atoms": [{"atoms": "12 Cu, bonded to 3 H of the added atoms", "rise_Å": 0.08, "Bader_charge_e": [-0.03, 0.28], "change_of_Löwdin_charge_e": 0.38, "back_bonds_an_atom": {"before": 9.0, "kept": 9.0}, "kept_back_bonds": {"to": "Cu", "length_Å": [2.513, 2.537], "ICOHP_eV": [-0.86, -0.67], "ICOBI": [0.123, 0.094]}}], "broken_back_bonds_in_the_cell": 0}, "levels_eV": {"work_function_before_and_after": {"r²SCAN+rVV10": [4.95, 4.89], "RPBE": [4.66, 4.62], "rev-vdW-DF2": [5.06, 4.97]}, "its_change": {"r²SCAN+rVV10": -0.05, "RPBE": -0.04, "rev-vdW-DF2": -0.09}}, "other_structures": {"others_that_r²SCAN+rVV10_relaxed_to_within_0.01_to_0.2_eV_a_cell": 2, "some_with_other_sites_or_bonds (which needn't be the next lowest)": [{"r²SCAN+rVV10_energy_above_this_one_eV_a_cell": 0.11, "added_atoms": "12 H bonded to 3 Cu, in an hcp hollow. Broken bonds of the surface's own: 0."}, {"r²SCAN+rVV10_energy_above_this_one_eV_a_cell": 0.16, "added_atoms": "12 H bonded to 3 Cu. Broken bonds of the surface's own: 24. New ones: 24."}]}, "structure": {"about": "Relaxed in r²SCAN+rVV10, in Cartesian Å, and without its 36 deepest atoms.", "cell": [[8.721, 0.0, 0.0], [-4.36, 7.553, 0.0], [0.0, 0.0, 28.0]], "added": ["H 4.36 5.03 11.13", "H 6.54 3.77 11.13", "H -2.18 6.29 11.13", "H 0.00 5.03 11.13", "H 4.36 2.52 11.13", "H 6.54 1.26 11.13", "H 0.00 7.55 11.13", "H 2.18 3.77 11.13", "H 4.36 7.55 11.13", "H 0.00 2.52 11.13", "H 2.18 1.26 11.13", "H 2.18 6.29 11.13"], "others": ["Cu 5.81 5.03 10.28", "Cu -0.73 6.29 10.28", "Cu 3.63 3.78 10.28", "Cu 5.81 2.52 10.28", "Cu -0.73 3.78 10.28", "Cu -2.91 7.55 10.28", "Cu 7.99 1.26 10.28", "Cu 1.45 2.52 10.28", "Cu 1.45 5.03 10.28", "Cu 1.45 7.55 10.28", "Cu 3.63 6.29 10.28", "Cu 3.63 1.26 10.28", "Cu 5.09 3.77 8.15", "Cu -1.46 5.03 8.15", "Cu 5.09 6.29 8.15", "Cu 7.27 2.52 8.15", "Cu -1.46 7.55 8.15", "Cu 0.72 3.77 8.15", "Cu 0.72 6.29 8.15", "Cu 2.90 2.52 8.15", "Cu 2.90 5.03 8.15", "Cu 0.72 1.26 8.15", "Cu 5.09 1.26 8.15", "Cu 2.90 7.55 8.15"]}, "run_times": ["r²SCAN+rVV10 relaxation of the starting surface in our DFT code, with other functionals' single points (60 atoms): 831 s on 16 vCPUs (AMD EPYC).", "r²SCAN+rVV10 relaxations of a gas in our DFT code, with other functionals' single points, 4 runs (1 to 2 atoms): 29 to 164 s each on 8 vCPUs (AMD EPYC).", "r²SCAN+rVV10 relaxations with the treatment undone, in our DFT code (60 atoms): 66 s on 32 vCPUs (AMD EPYC).", "r²SCAN+rVV10 relaxations of the surfaces that products leave behind, in our DFT code, with other functionals' single points, 2 runs (59 to 71 atoms): 465 to 1,663 s each on 32 vCPUs (AMD EPYC).", "basin hopping on the learned potentials PET-MAD-XS and PET-MAD-S (1.6), 2 runs (72 atoms): 1,941 to 2,174 s each on 16 vCPUs (AMD EPYC).", "r²SCAN+rVV10 relaxations of a coverage's candidates in our DFT code, with other functionals' single points (72 atoms): 2,054 s on 32 vCPUs (AMD EPYC).", "relaxations with a learned potential, and not DFT (72 atoms): 1 s on one shared H100."]}